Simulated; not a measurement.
{"film": "amorphous In–Ga–Zn oxide (In:Ga:Zn = 2:1:2)", "defect": "an oxygen vacancy", "method": "Plane-wave PAW DFT in VASP 6.6.1, with the potentials In_d, Ga_d_GW, Zn, O and H, at 450 eV, in a periodic amorphous cell of about 72 metal atoms, made self-consistent at the one k-point (¼, ¼, ¼). Each run begins with a rough one in PBEsol, which in a charged cell gives a BRMIX warning, as it starts from neutral atoms. Every run is a single point at a structure that r²SCAN relaxed in our DFT code, in a cell that a learned potential had quenched. A defect's structure is a minimum from a search about one site. It needn't be the lowest there, nor its charge the stable one. The cell has one defect for about 100 O, and a uniform background cancels any charge. Its O are matched to the perfect film's by the least movement, which also names any vacant site, and a distance from the defect is from the nearest of that site and its H. r²SCAN and LAK are meta-GGAs, and HSE06 is a screened hybrid. A quadrupole coupling, as NMR sees it, is C_Q = eQV_zz/h, where V_zz is the largest principal value in size of the electric field gradient at the nucleus, with the atoms at rest and no spin. η is that tensor's asymmetry, from 0 to 1, and near 1 the sign of C_Q means little. Q is 2.85783 for ²H, −25.58 for ¹⁷O, 772 for ¹¹⁵In, 107 for ⁷¹Ga and 122 for ⁶⁷Zn, in mb (Pyykkö, Mol. Phys. 116, 1328, 2018), the last good to 8%. The cores are frozen, so their polarisation is left out. The atoms described are any H, any hydroxyl's O, the nearest metal to any H on metal and, where electrons are trapped, the nearby metal or pair of metals whose spheres gain most s electrons in r²SCAN. Beside an H, those must also match the metals that hold the electrons in our DFT code. If that leaves no O or no metal, the most changed one is added, which is that within 4 Å whose 1s level the defect moves most, up or down. In, Ga and Zn count as bonded to O within 2.65, 2.35 and 2.5 Å, and to H within 2.45, 2.2 and 2.25, and H to O within 1.3.", "film's_making": "The film is modelled by 7 cubic, periodic and stoichiometric cells of 161 atoms, with no surface and no hydrogen of their own. A learned potential cooled each from a melt, at 10 K/ps from 1,900 to 700 K, at no pressure. 1 more of this film's cells was dropped for beginning to crystallise. r²SCAN relaxed the cells to zero pressure, though a cube keeps a shear stress of about 1 GPa, and aged them: it put a vacancy (neutral, and +2) or a proton at each O, or a hydride beside each metal atom, relaxed, undid that and relaxed again, and kept any form that was over 0.04 eV lower with no O–O or metal–metal bond. A wider search can still find lower ones. A sputtered or ALD film isn't made so, and its structure may differ.", "known_errors": "Against PySCF's r²SCAN with all electrons in 11 small molecules, the gradients at In, Ga and Zn were on average 10 to 12% too small with the usual potentials, and 2 to 4% with semicore ones, which free the next s and p shells. With either they were about 4% too small at O, and 3% too large at H. In four cells of amorphous InGaZnO₄, semicore potentials raised In's by 10%, Ga's by 9% and Zn's by 4%. No value here is corrected for that. In five defects' cells with the usual potentials, a cutoff of 600 eV or four k-points moved an element's in r²SCAN by under 1% on average. No larger cell was tried, and no second code has repeated a film.", "lab_check": "Against seven measured couplings of Zn, Ga and O in crystalline oxides and hydroxides, r²SCAN's median miss was 20%, which misses our bar of 15%, LAK's 20% and HSE06's 18%. r²SCAN's were 20 to 26% too small at three Ga, 43% at the one Zn, and up to 17% too large at three O. With semicore potentials, which we tried afterwards, its median miss was 18%. We found none at In or H, or in a film.", "series": "Quadrupole couplings: oxygen vacancies in amorphous In–Ga–Zn oxide (In:Ga:Zn = 2:1:2)", "cell": {"name": "cell 4, site 93", "atoms_with_no_defect": "In28 Ga14 Zn28 O91", "side_Å": 12.72, "film's_density_g/cm³": 6.03}, "charge": "0", "metals_about_the_vacant_site_in_the_perfect_film": "InZn3", "atoms_within_4_Å_of_the_defect_or_described_below,_by_their_numbers_in_this_cell,_xyz_in_Å": "the vacant site: 0.00 0.00 0.00; Zn 43: 1.14 -0.31 0.94; Zn 68: -0.83 1.13 0.69; In 19: -0.68 -1.88 -0.34; O 77: 2.73 0.48 -0.13; O 107: -2.01 -0.98 -1.66; O 146: 0.36 2.72 1.11; O 85: -2.50 1.69 0.05; Zn 63: 1.96 2.38 -0.04; O 114: 1.63 -2.01 1.69; O 81: -1.22 -2.40 1.66; O 140: 0.04 0.57 -3.17; O 99: 1.90 0.61 2.54; O 83: -2.06 0.72 2.54; O 75: 0.61 -3.33 -0.88; Ga 31: -1.67 -0.11 -3.21; Zn 42: -1.58 -1.06 3.08; O 70: 1.63 2.82 -1.77; Zn 45: -3.65 0.66 1.21", "about_this_form": ["The perfect film here is a lower form of the cell, to which the search for this defect led."], "nuclei": [{"nucleus": "¹⁷O of atom 85", "is": "the most changed O within 4 Å", "neighbours_(and_how_many_O_each_metal_has)": "Zn at 1.88 Å (3 O), Zn at 1.94 Å (4 O), In at 2.03 Å (6 O)", "from_the_defect_Å": 3.02, "in_the_perfect_film": "Zn at 1.89 Å (4 O), Zn at 2.00 Å (4 O), In at 2.06 Å (6 O), Zn at 2.22 Å (5 O)", "moved_from_there_Å": 0.46, "in_the_perfect_film_in_r²SCAN": {"C_Q_MHz": -3.05, "η": 0.32}, "C_Q_MHz": {"r²SCAN": 4.46, "LAK": 4.12, "HSE06": 4.71}, "η": {"r²SCAN": 0.71, "LAK": 0.68, "HSE06": 0.74}}, {"nucleus": "⁶⁷Zn of atom 68", "is": "a metal with a share of the trapped electrons", "neighbours": "O at 1.88, 2.03 and 2.26 Å; nearest metal Zn at 2.45 Å", "from_the_defect_Å": 1.56, "in_the_perfect_film": "O at 1.89, 1.93, 1.96 and 2.06 Å; nearest metal Zn at 2.72 Å", "moved_from_there_Å": 0.38, "s_electrons_gained_in_r²SCAN": 0.05, "in_the_perfect_film_in_r²SCAN": {"C_Q_MHz": -20.2, "η": 0.79}, "C_Q_MHz": {"r²SCAN": -28.2, "LAK": -28.9, "HSE06": -29.2}, "η": {"r²SCAN": 0.88, "LAK": 0.9, "HSE06": 0.89}}, {"nucleus": "¹¹⁵In of atom 19", "is": "a metal with a share of the trapped electrons", "neighbours": "O at 2.02, 2.08, 2.13 and 2.44 Å; nearest metal Zn at 2.72 Å", "from_the_defect_Å": 2.02, "in_the_perfect_film": "O at 2.02, 2.06, 2.14, 2.20 and 2.30 Å; nearest metal Zn at 3.05 Å", "moved_from_there_Å": 0.26, "s_electrons_gained_in_r²SCAN": 0.05, "in_the_perfect_film_in_r²SCAN": {"C_Q_MHz": -272, "η": 0.25}, "C_Q_MHz": {"r²SCAN": 192, "LAK": 187, "HSE06": 203}, "η": {"r²SCAN": 0.95, "LAK": 0.96, "HSE06": 0.97}}], "other_atoms_within_4_Å": {"columns": "the atom (and its neighbours), its distance from the defect in Å, C_Q in MHz in the perfect film in r²SCAN, the same here in r²SCAN, LAK and HSE06, and η here in r²SCAN", "rows": ["Zn 43 (3 O, was 4 O) 1.51 30.4 16.4 17.0 17.6 0.75", "O 77 (In2Zn2) 2.78 -2.87 -2.95 -2.79 -3.15 0.43", "O 107 (In2Ga) 2.79 4.99 5.56 5.15 5.76 0.55", "O 146 (InGaZn2) 2.96 -2.72 -2.25 -2.08 -2.34 0.04", "Zn 63 (4 O) 3.08 -31.3 29.7 30.1 30.3 0.79", "O 114 (In2Zn) 3.09 -4.54 5.21 4.79 5.45 0.58", "O 81 (In2GaZn) 3.16 -1.34 -1.89 -1.85 -1.98 0.65", "O 140 (In2Ga) 3.22 4.23 4.17 3.85 4.41 0.26", "O 99 (In3Zn) 3.23 -1.83 -1.71 -1.63 -1.83 0.46", "O 83 (GaZn3) 3.35 -2.95 -3.28 -3.15 -3.43 0.44", "O 75 (In2Zn) 3.50 -5.68 -6.00 -5.61 -6.31 0.90", "Ga 31 (4 O) 3.62 -12.0 -11.5 -11.6 -12.0 0.54", "Zn 42 (4 O) 3.62 19.2 20.4 20.7 20.7 0.15", "O 70 (InZn2) 3.71 4.19 5.17 4.83 5.41 0.72", "Zn 45 (4 O) 3.91 -16.1 19.4 19.6 19.5 0.24"]}, "run_times": ["r²SCAN ground state, with core levels and field gradients, in VASP, 2 runs (160 to 161 atoms): 649 to 654 s each on 16 vCPUs (Intel Xeon).", "LAK ground state, with core levels and field gradients, in VASP (160 atoms): 742 s on 16 vCPUs (Intel Xeon).", "HSE06 ground state, with core levels and field gradients, in VASP (160 atoms): 2,789 s on 16 vCPUs (AMD EPYC)."]}